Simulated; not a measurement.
{"property": "adsorption energy", "adsorbate": "SiH3(NMe2)", "adsorbate_name": "(dimethylamino)silane", "adsorbate_formula": "C2H9NSi", "surface": "bare α-MoO₃(010)", "series": ["Adsorption of SiH3(NMe2) on bare oxides, changing the oxide"], "definition": "The energy of the slab with one adsorbate, less those of the relaxed clean slab and the free adsorbate, so that a negative one means binding. It has no zero-point, thermal or spin–orbit term.", "method": "Plane-wave PAW DFT, with a dipole correction and Gaussian smearing of 0.01 eV, extrapolated to none. r²SCAN+rVV10 relaxed the slabs at a cutoff of 570 eV with a shifted 2×2 mesh. rev-vdW-DF2, RPBE-D3 and HSE06-D3 are self-consistent single points on those structures, at 510 eV. D3 is the dftd3 library's, with zero damping for RPBE and Becke–Johnson damping for HSE06. The free adsorbate is in a box, at Γ, relaxed from a conformer that the learned potential OrbMol chose. The DFT code's cutoffs are the middle of a smooth edge, and its single points have its search for lower electronic states. Its runs with the adsorbate are spin-polarised, with a free moment. This state may have a partly filled band, so it and the clean slab also had single points with a shifted 4×4 mesh. Those move its energy in r²SCAN+rVV10 only by 0.03 eV (6% of the first value), and the first mesh's values are kept.", "slab": "The slab was cut from the bulk crystal, with one double layer of octahedra, of which the lower Mo and two in three of their O are held. Its cell has 54 O and 18 Mo, and one adsorbate on one side, which is 0.77 per nm².", "search": "The learned potential PET-MAD with D3 and another learned potential proposed poses from 240 starts and 48 further moves. DFT took a few steps in 11 trials, and went on to relax 6. The search was for the whole molecule, and didn't look for its reactions, whose products may lie much lower. Starts were put in contact, so a barrier may lie between the gas and a structure here.", "known_errors": "Against 25 measured energies of small molecules on bare MgO, TiO₂ and ZnO, r²SCAN+rVV10 passed our check. It missed them by 0.12 eV on average (20% of their mean), always binding too strongly, and changes between like cases by 0.08 eV (23%). The other methods' errors in the energies were 9% in rev-vdW-DF2, 17% in RPBE-D3, 24% in HSE06-D3 and 19% in ωB97M-V. None of those adsorbates had Si, so this case counts as unchecked. In 76 adsorptions of molecules on silicon and, less often, its oxide and nitride, mostly weak ones, the mean differences from our values corrected to CCSD(T) were 8% (0.05 eV) for r²SCAN+rVV10, 10% for rev-vdW-DF2, 12% for ωB97M-V, 15% for RPBE-D3 and 17% for HSE06-D3. In 70 random cases, two searches that were at least as thorough as this one differed by over 0.05 eV in five (by up to 1.2 eV, or about 50%), and in a sixth only one of them found a minimum with the molecule whole. So a lower structure is missed in a few per cent or more. In 25 cases, 1.3 to 2 times the area moved the energy by 0.02 eV on average (1%), and 0.19 at most. In 27 cases on nine crystalline faces, a slab half as thick again moved it by 0.01 eV on average (1%) and 0.08 at most, but on rutile TiO₂(110) the thickness moved it by up to 0.3 eV (12%).", "notes": ["The face's indices are those of the setting Pbnm. The slab is one sheet, which is too thin for a step that removes Mo."], "doubts": ["Some of these results are doubtful; see the notes after them."], "adsorption_energy_eV": {"r²SCAN+rVV10": -0.52, "rev-vdW-DF2": -0.51, "RPBE-D3": -0.48, "HSE06-D3": -0.34}, "agreement": "The 4 functionals agree on the sign. They span 0.18 eV, or 35% of r²SCAN+rVV10's value.", "lower_product_from_another_start": {"about": "So in r²SCAN+rVV10 the whole adsorbate is at best metastable. The barrier to this wasn't calculated and may be high, and other products may lie lower.", "mesh": "This state may have a partly filled band, so it and the clean slab also had single points with a shifted 4×4 mesh. Those raise its energy in r²SCAN+rVV10 by 0.05 eV (2% of the first value), and give the values here.", "binding": "Its Si is bonded to 2 O of the surface. It has rearranged. Within the adsorbate 1 Si–H bond opened and 1 N–H bond formed.", "energy_from_the_same_zero_eV": {"r²SCAN+rVV10": -2.81, "rev-vdW-DF2": -2.69, "RPBE-D3": -2.25, "HSE06-D3": null}, "why_null": {"HSE06-D3": "It was run only on the first mesh, which is too coarse for this state."}, "the_same_on_the_first_mesh_which_is_too_coarse_eV": {"r²SCAN+rVV10": -2.86, "rev-vdW-DF2": -2.74, "RPBE-D3": -2.31, "HSE06-D3": -2.64}}, "log10_of_the_desorption_rate_per_s": {"about": "Only an estimate, which takes the binding energy for the barrier. Its prefactor of 1e16 per second is assumed, and could be off by two or three powers of ten. Each 0.1 eV of error in the energy is about another, and r²SCAN+rVV10 mostly binds too strongly, so the true rate is probably higher, and may lie outside the range. A reaction may come first.", "150 °C": {"r²SCAN+rVV10": 10, "range_over_the_functionals": [10, 12]}, "300 °C": {"r²SCAN+rVV10": 11, "range_over_the_functionals": [11, 13]}}, "in_r²SCAN+rVV10": {"geometry": {"about": "A bond here is a distance within 0.4 Å of the sum of two covalent radii, or 0.3 Å with H.", "binding": "No atom of it is within bonding distance of the surface, and it has no ordinary hydrogen bond.", "pair_that_comes_nearest_to_a_bond_ang": {"adsorbate Si to surface O": 3.05}, "height_of_its_lowest_Si_over_the_outermost_O_ang": 1.85, "its_most_changed_bonds_free_and_adsorbed_ang": {"Si–N": [[1.717, 1.739]], "Si–H": [[1.496, 1.477], [1.483, 1.478], [1.483, 1.485]]}, "largest_move_in_the_slab_but_for_H_ang": {"O": 0.08}, "shortest_distance_to_its_periodic_images_ang": 6.67}, "parts_of_the_energy_eV": {"straining_the_slab": 0.03, "straining_the_adsorbate": 0.05, "joining_the_two_in_those_shapes": -0.6}, "rVV10's_term_within_the_whole_eV": -0.27, "bader_charges_e": {"net_on_the_adsorbate's_atoms": 0.33}, "dipole_of_the_free_adsorbate_debye": 1.03, "shift_of_the_vacuum_level_on_adsorption_eV": -0.98, "moments_muB": {"free_adsorbate": 0.0, "clean_slab": 0.0, "slab_with_the_adsorbate": 0.0, "of_which_on_the_adsorbate_by_hirshfeld": -0.29}, "structure": {"about": "In Å, from the slab's nearest atom, with z along the outward normal.", "cell_ang": [[11.036, 0.0, 0.0], [0.0, 11.71, 0.0], [0.0, 0.0, 27.0]], "adsorbate": ["Si 2.11 2.17 1.85", "H 1.71 3.52 2.31", "H 1.94 2.09 0.38", "H 3.50 1.84 2.22", "C 1.46 -0.34 2.89", "N 1.07 1.03 2.66", "C -0.33 1.31 2.88", "H 0.89 -1.03 2.24", "H 1.26 -0.62 3.93", "H 2.52 -0.48 2.68", "H -0.96 0.69 2.23", "H -0.60 1.07 3.92", "H -0.55 2.36 2.69"], "nearest_atoms_of_the_slab": ["O 0.00 0.00 0.00", "O 3.74 3.97 0.01", "O -0.05 3.96 0.01", "O 3.70 -0.02 0.00", "O 3.72 1.93 -1.85", "O 0.03 1.93 -1.85", "O 1.87 3.81 -2.17", "Mo 3.71 0.19 -1.66", "O 1.87 -0.09 -2.20", "Mo 3.71 4.10 -1.66", "Mo 0.03 0.19 -1.66", "Mo 0.02 4.09 -1.65", "O -3.63 0.04 0.00", "O 0.04 -3.86 0.00"]}}, "orbital_levels_from_the_vacuum_eV": {"about": "A thin slab's edges differ from a thick crystal's, and may be those of either face. An empty level within 1.2 eV of the vacuum is left out.", "r²SCAN+rVV10": {"clean_slab_over_the_whole_zone": {"highest_filled": -8.9, "lowest_empty": -6.58}, "free_adsorbate": {"highest_filled": -5.36}, "clean_slab_on_the_mesh": {"highest_filled": -9.01, "lowest_empty": -6.4}, "with_the_adsorbate_on_the_mesh": {"highest_filled": -5.53, "lowest_empty": -5.5, "shares_of_those_on_the_adsorbate": [0.71, 0.27]}}, "HSE06": {"clean_slab_over_the_whole_zone": {"highest_filled": -9.62, "lowest_empty": -6.35}, "free_adsorbate": {"highest_filled": -6.06}, "clean_slab_on_the_mesh": {"highest_filled": -9.74, "lowest_empty": -6.15}, "with_the_adsorbate_on_the_mesh": {"highest_filled": -5.85, "lowest_empty": -5.74, "shares_of_those_on_the_adsorbate": [0.85, 0.13]}}}, "notes_on_the_results": {"doubts": ["With the adsorbate the slab has little or no gap in r²SCAN+rVV10, so the energy may depend more than usual on the cell, the mesh and the functional.", "In the product from another start the highest filled level lies on the slab, and in HSE06 is 2.7 eV above that of the clean one, when both are counted from the vacuum on the slab's far side. That is close to the clean one's gap on the relaxations' mesh (3.6 eV), given that a transfer of charge also shifts the bands. So electrons have probably gone into the slab's conduction band. That energy may then depend more than usual on the coverage and the functional, and a self-trapped state, which could be lower, wasn't searched for."]}, "runs_below": "They are those on the slab with its adsorbate, and any that ran out of memory. The references' had like inputs, and are left out with their warnings. The first steps were stopped after six on purpose, which the DFT code can call a failure.", "run_times": ["relaxations with a learned potential, and not DFT (85 atoms): 22 s on one shared H100.", "search for poses with the learned potential PET-MAD-S 1.6.0 and D3 (85 atoms): 1,508 s on 16 vCPUs (AMD EPYC).", "r²SCAN+rVV10 first steps from several poses in the DFT code, 4 runs (85 atoms): 314 to 925 s each on 8 vCPUs (AMD EPYC, Intel Xeon).", "r²SCAN+rVV10 relaxation, 8 runs (85 atoms): 80 to 1,339 s each on 8 vCPUs (AMD EPYC, Intel Xeon).", "r²SCAN+rVV10 single point, 4 runs (85 atoms): 906 to 1,428 s each on 8 vCPUs (AMD EPYC, Intel Xeon).", "run in the DFT code that needed more memory, 3 runs: 586 to 1,130 s each on 8 vCPUs (AMD EPYC).", "r²SCAN+rVV10 single point, 2 runs (85 atoms): 216 to 372 s each on 16 vCPUs (AMD EPYC).", "rev-vdW-DF2 and RPBE single points, 2 runs (85 atoms): 128 to 470 s each on 8 vCPUs (AMD EPYC, Intel Xeon).", "run in the DFT code that needed more memory: 2,547 s on 16 vCPUs (Intel Xeon).", "HSE06 single point (85 atoms): 1,727 s on 32 vCPUs (Intel Xeon).", "HSE06 single point (85 atoms): 961 s on 16 vCPUs (AMD EPYC).", "ωB97M-V single point (85 atoms): 4,575 s on 16 vCPUs (Intel Xeon).", "r²SCAN+rVV10 single point (85 atoms): 253 s on 32 vCPUs (AMD EPYC).", "rev-vdW-DF2 single point (85 atoms): 187 s on 16 vCPUs (Intel Xeon).", "RPBE single point (85 atoms): 64 s on 16 vCPUs (AMD EPYC)."]}